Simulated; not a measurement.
{"title": "Si₂H₅* + H* → SiH₂* + SiH₄(g), at neighbouring atoms of two dimers in one row (Ge–Si₂H₅ and Ge–H) on otherwise H-covered Ge(001)-2×1", "sort": "elimination from an adsorbed fragment", "process": "epitaxy on Ge from the vapour, or its doping, pretreatment or contamination", "equation": "Si₂H₅* + H* → SiH₂* + SiH₄(g)", "surface": "H-covered Ge(001)-2×1: rows of dimers, eight to a cell. Each dangling bond bears H, except at the reacting site. The site is neighbouring atoms of two dimers in one row (Ge and Ge), of which the first bears Si₂H₅ and the second H. In the equation, * marks a group on the surface.", "series": [{"series": "elimination from an adsorbed fragment, as the reaction changes (crystal: Ge; face: (001)-2×1; cover of the other sites: H; site: neighbouring atoms of two dimers in one row)", "what_changes": "the reaction", "here": "Si₂H₅* + H* → SiH₂* + SiH₄(g), at neighbouring atoms of two dimers in one row (Ge–Si₂H₅ and Ge–H)"}, {"series": "elimination from an adsorbed fragment, as the crystal changes (reaction: Si₂H₅* + H* → SiH₂* + SiH₄(g); face: (001)-2×1; cover of the other sites: H; site: neighbouring atoms of two dimers in one row)", "what_changes": "the crystal", "here": "Ge, at neighbouring atoms of two dimers in one row (Ge–Si₂H₅ and Ge–H)"}, {"series": "elimination from an adsorbed fragment, as the site changes (reaction: Si₂H₅* + H* → SiH₂* + SiH₄(g); crystal: Ge; face: (001)-2×1; cover of the other sites: H)", "what_changes": "the site", "here": "at neighbouring atoms of two dimers in one row (Ge–Si₂H₅ and Ge–H)"}], "method": {"slab": "The slab has 7 atomic layers, and was built at the bulk's r²SCAN+rVV10 lattice constants. Its lowest two layers are held, as is the underside's ending of H. The top's reconstruction and cover were chosen, and weren't tested against others. For this record DFT relaxed all but the 64 held atoms of the slab's 166 (Ge₁₁₂Si₂H₅₂), in a periodic cell of 16.00 by 16.00 Å at 90° (2.56 nm²) that is 27.5 Å high.", "dft": "Plane-wave PAW DFT in our DFT code, with a cutoff of 510 eV (around which the plane waves fade out), the single k-point (0.25, 0.25), Gaussian smearing of 0.02 eV and a dipole correction. Each gas is one molecule in a box, at the same cutoff. Structures were converged on r²SCAN+rVV10's own forces, to 0.03 eV/Å unless a doubt says otherwise, by our optimiser, in which a learned potential only chooses the next point. Each energy is then a single point with a search for lower electronic states, magnetic ones included. The values in HSE06-D3(BJ), rev-vdW-DF2 and RPBE are such single points on r²SCAN+rVV10's structures, and not those methods' own minima or saddles. RPBE has no dispersion term, so can put a state that dispersion binds, as it does a large adsorbed molecule, far too high.", "search": "Paths were searched with the potential PET-MAD (PET-MAD-S 1.6, learned from r²SCAN without spin), with D3(BJ) added. From 2 choices of reacting atoms it relaxed 99 poses with the bonds half made, tried to climb from 12 of them to saddles, and drove the bonds from 10 other starts, and found 3 paths, repeats included. The choices were of these sorts: the group's SiH₃ leaves with the other site's H; the group's SiH₃ leaves with the other site's H, and its Si atom bonds to that site. 2 of the lowest paths were then tried in DFT. The record gives one that runs downhill from the gas if there is one, and otherwise the lowest, preferring those without side reactions. Each saddle has a negative curvature in DFT, and was followed down on both sides. A lower path, or another reaction altogether, may exist.", "clusters": "A value “on a cluster” is the slab's in HSE06-D3(BJ), plus the named method's less HSE06-D3(BJ)'s on H16Ge5Si2, which is cut from each structure around the reacting atoms, with H on its 9 cut bonds. A gas is its own cluster. Those runs are our DFT code's, all-electron and scalar-relativistic, with the functionals in x2c-TZVPPall with added diffuse functions, and with no counterpoise correction. CCSD(T) is on restricted Hartree–Fock orbitals, with a frozen core and frozen natural orbitals, in x2c-TZVPPall, and MP2 adds the step to x2c-QZVPPall with diffuse functions, without extrapolating. Whatever the cluster leaves out, such as most of a molecule's binding by dispersion, stays the hybrid's. As a test of the cut, the change from r²SCAN+rVV10 to HSE06-D3(BJ) in the barrier differs by 0.01 eV between cluster and slab, or 1% of that value.", "zero_point_terms": "They are harmonic, from the vibrations of 14 atoms at and around the reacting bonds, with all the others held. Each is for r²SCAN+rVV10's own states, and needn't suit a method whose value is between others.", "warnings": "The optimiser's points go through the program's interface for dynamics, which can warn of a trajectory's energy whenever the search jumps to an unrelated structure. A real change of electronic state at a given structure shows against its single point, and is then listed as a doubt."}, "known_errors": ["This sort of step hasn't been checked against measurements. Where 17 of our saddles' energies from the gas were set against experiments, mostly for small molecules on silicon and metals, r²SCAN+rVV10 was off by 0.38 eV on average (70% of their mean size), and too low in 16. On the same structures the error was 0.30 eV (55%) in rev-vdW-DF2, 0.28 eV (51%) in RPBE.", "In 94 random steps of this kind, a second search with two to four times the tries found a path more than 0.1 eV lower, or one with no barrier, in 6, where barriers averaged 1.0 eV. Six slower ones hadn't ended, and neither search can find a mechanism that wasn't among its routes.", "On our structures, mostly of non-metals, VASP's single points repeated 133 of r²SCAN+rVV10's barriers to 0.008 eV on average (1% of their mean size), and 159 reaction energies to 0.012 eV (1%). A finer k-mesh moved such values by under 0.01 eV on average (under 1%), and by 0.17 eV at most.", "Energies are electronic ones, extrapolated to no smearing, with no zero-point, thermal or entropy terms and no spin–orbit coupling. They hold for this slab and coverage, and the slab's size wasn't varied for this case."], "doubts": ["Some of these results are doubtful; see the notes after them."], "reacting_bonds": {"site_and_mechanism": "the group's SiH₃ leaves with the other site's H, and its Si atom bonds to that site", "bonds_to_form": ["Si161–H159", "Si160–Ge15"], "bonds_to_break": ["Si160–Si161", "Ge15–H159"]}, "outcome": "One saddle was found on the path.", "values": [{"quantity": "barrier", "definition": "The energy of the saddle less that of the surface before the step.", "eV": {"r²SCAN+rVV10": 2.51, "CCSD(T) on a cluster": 2.63, "HSE06-D3(BJ)": 2.48, "rev-vdW-DF2": 2.19, "RPBE": 2.35, "ωB97M-V on a cluster": 2.5}, "agreement": "The slab's 3 methods with dispersion span 0.32 eV, or 13% of r²SCAN+rVV10's value.", "zero_point_term_to_add_eV": {"r²SCAN+rVV10": -0.08}}, {"quantity": "reverse barrier", "definition": "The energy of the saddle less that of the path's end.", "eV": {"r²SCAN+rVV10": 1.62, "CCSD(T) on a cluster": 1.74, "HSE06-D3(BJ)": 1.56, "rev-vdW-DF2": 1.48, "RPBE": 1.5, "ωB97M-V on a cluster": 1.61}, "agreement": "The slab's 3 methods with dispersion span 0.14 eV, or 9% of r²SCAN+rVV10's value.", "zero_point_term_to_add_eV": {"r²SCAN+rVV10": -0.08}}, {"quantity": "reaction energy", "definition": "The energy of the products apart less that of the surface before the step. It's negative where the step releases energy. The surface after was relaxed from this path's end, and may not be in its lowest form.", "eV": {"r²SCAN+rVV10": 1.08, "CCSD(T) on a cluster": 1.11, "HSE06-D3(BJ)": 1.19, "rev-vdW-DF2": 0.88, "RPBE": 0.69, "ωB97M-V on a cluster": 1.14}, "agreement": "The slab's 3 methods with dispersion agree on the sign, and span 0.31 eV, or 29% of r²SCAN+rVV10's value. RPBE, without dispersion, has the same sign as r²SCAN+rVV10.", "zero_point_term_to_add_eV": {"r²SCAN+rVV10": -0.04}}, {"quantity": "reaction energy before anything leaves", "definition": "The energy of the path's end less that of the surface before the step.", "eV": {"r²SCAN+rVV10": 0.89, "CCSD(T) on a cluster": 0.88, "HSE06-D3(BJ)": 0.91, "rev-vdW-DF2": 0.7, "RPBE": 0.85, "ωB97M-V on a cluster": 0.89}, "agreement": "The slab's 3 methods with dispersion agree on the sign, and span 0.21 eV, or 24% of r²SCAN+rVV10's value. RPBE, without dispersion, has the same sign as r²SCAN+rVV10.", "zero_point_term_to_add_eV": {"r²SCAN+rVV10": 0.0}}, {"quantity": "desorption energy of what leaves", "definition": "The energy of the products apart less that of the path's end. It includes the surface's relaxation afterwards, and no barrier to it was searched for.", "eV": {"r²SCAN+rVV10": 0.2, "CCSD(T) on a cluster": 0.23, "HSE06-D3(BJ)": 0.28, "rev-vdW-DF2": 0.17, "RPBE": -0.16, "ωB97M-V on a cluster": 0.25}, "agreement": "The slab's 3 methods with dispersion agree on the sign, and span 0.11 eV, or 55% of r²SCAN+rVV10's value. RPBE, without dispersion, has the opposite sign to r²SCAN+rVV10.", "zero_point_term_to_add_eV": {"r²SCAN+rVV10": -0.03}}], "rate_constants": {"about": "log₁₀ of rates in s⁻¹ over one saddle at one site, by harmonic transition-state theory. Each takes its method's energies, and r²SCAN+rVV10's quantum vibrations of the atoms that the zero-point terms cover, with those under 50 cm⁻¹ raised to that. The spread is that of the methods with dispersion. It isn't the whole error, since tunnelling, other paths, anharmonic motion and the other atoms' entropy are left out. None is given where a barrier is too low for the theory, or from a molecule that the method binds by under 3kT. They haven't been checked against measurements, and aren't rates of growth or etching.", "tables": [{"of": "From the surface before the step over the saddle.", "rates": [{"celsius": 300, "log10_per_second": {"r²SCAN+rVV10": -7.9, "CCSD(T) on a cluster": -8.9, "HSE06-D3(BJ)": -7.6, "rev-vdW-DF2": -5.0, "RPBE": -6.5, "ωB97M-V on a cluster": -7.7}, "spread_in_decades": 3.9}, {"celsius": 400, "log10_per_second": {"r²SCAN+rVV10": -4.6, "CCSD(T) on a cluster": -5.5, "HSE06-D3(BJ)": -4.4, "rev-vdW-DF2": -2.2, "RPBE": -3.4, "ωB97M-V on a cluster": -4.5}, "spread_in_decades": 3.3}, {"celsius": 500, "log10_per_second": {"r²SCAN+rVV10": -2.2, "CCSD(T) on a cluster": -3.0, "HSE06-D3(BJ)": -2.0, "rev-vdW-DF2": -0.1, "RPBE": -1.2, "ωB97M-V on a cluster": -2.1}, "spread_in_decades": 2.9}]}, {"of": "Backwards from the path's end over the saddle. The molecule can desorb instead, so this doesn't rank gases by how readily they react.", "rates": [{"celsius": 300, "log10_per_second": {"r²SCAN+rVV10": -0.9, "CCSD(T) on a cluster": -2.0, "HSE06-D3(BJ)": -0.4, "rev-vdW-DF2": null, "RPBE": null, "ωB97M-V on a cluster": -0.8}}, {"celsius": 400, "log10_per_second": {"r²SCAN+rVV10": null, "CCSD(T) on a cluster": 0.2, "HSE06-D3(BJ)": 1.6, "rev-vdW-DF2": null, "RPBE": null, "ωB97M-V on a cluster": 1.2}}, {"celsius": 500, "log10_per_second": {"r²SCAN+rVV10": null, "CCSD(T) on a cluster": null, "HSE06-D3(BJ)": 3.0, "rev-vdW-DF2": null, "RPBE": null, "ωB97M-V on a cluster": 2.7}}]}]}, "states": {"about": "All of these are r²SCAN+rVV10's, unless a key names another method. An atom's number is its place in the cell, and a bonded neighbour is any atom within about 1.3 times the sum of the covalent radii, which at a saddle can be a mere contact. Energies count from the surface before the step, with any arriving gas far away. An imaginary wavenumber is from DFT's curvature along a direction that the optimiser's model gave, so its size is a lower limit. Stiff vibrations are the harmonic ones above 1300 cm⁻¹, of the atoms around the reacting bonds alone. Bader's charges are left out where their basins were doubtful, and on a slab with covalent bonds between like atoms, where their signs can mislead. Löwdin's are on another scale, and are too positive by the electrons that their orbitals miss, as their mean shows. A slab's gap and edges are those of the whole thin slab at its k-points, surface states and underside included, so they aren't the material's own. Those points omit Γ, so they can overstate even the slab's gap, and serve only to compare states. Where a molecule has no bound empty level, its LUMO is a state of its box. The dipole is the whole cell's, and is positive where its positive end is on top.", "in_order": [{"state": "the surface before the step", "is": "a minimum", "energy_eV": 0.0, "lengths_Å": {"Si161–H159": 4.88, "Si160–Ge15": 4.68, "Si160–Si161": 2.33, "Ge15–H159": 1.54}, "stiff_vibrations_per_cm": [2046, 2052, 2177, 2188, 2205, 2213, 2216], "bonded_neighbours_Å": {"Ge15": "H159 1.54, Ge31 2.45, Ge27 2.45, Ge16 2.50", "H159": "Ge15 1.54", "Si160": "H165 1.49, H166 1.49, Si161 2.33, Ge11 2.39", "Si161": "H164 1.49, H163 1.49, H162 1.49, Si160 2.33"}, "loewdin_charges_e": {"Ge15": 0.09, "H159": -0.02, "Si160": 0.27, "Si161": 0.4, "mean of all atoms": 0.03}, "gap_eV": {"r²SCAN+rVV10": 1.77, "HSE06-D3(BJ)": 2.16}, "band_edges_from_the_vacuum_eV": {"r²SCAN+rVV10": {"highest_filled": -5.1, "lowest_empty": -3.33}, "HSE06-D3(BJ)": {"highest_filled": -5.28, "lowest_empty": -3.12}}, "dipole_e_Å": 0.21}, {"state": "the path's start", "is": "a minimum", "energy_eV": -0.01, "lengths_Å": {"Si161–H159": 3.23, "Si160–Ge15": 4.85, "Si160–Si161": 2.34, "Ge15–H159": 1.54}}, {"state": "the saddle", "is": "a saddle", "energy_eV": 2.51, "lengths_Å": {"Si161–H159": 1.54, "Si160–Ge15": 3.91, "Si160–Si161": 3.42, "Ge15–H159": 1.88}, "angles_deg": {"Si160–Si161–H159": 74, "Ge15–H159–Si161": 146, "Si161–Si160–Ge15": 53, "H159–Ge15–Si160": 58}, "imaginary_wavenumber_per_cm": 132, "stiff_vibrations_per_cm": [1832, 2007, 2058, 2061, 2165, 2267, 2312], "bonded_neighbours_Å": {"Ge15": "H159 1.88, Ge27 2.45, Ge31 2.45, Ge16 2.51", "H159": "Si161 1.54, Ge15 1.88", "Si160": "H166 1.51, H165 1.52, Ge11 2.38", "Si161": "H163 1.47, H162 1.47, H164 1.49, H159 1.54"}, "loewdin_charges_e": {"Ge15": 0.22, "H159": -0.1, "Si160": -0.09, "Si161": 0.64, "mean of all atoms": 0.03}, "gap_eV": {"r²SCAN+rVV10": 0.77, "HSE06-D3(BJ)": 1.21}, "dipole_e_Å": 0.06}, {"state": "the path's end", "is": "a minimum", "energy_eV": 0.89, "lengths_Å": {"Si161–H159": 1.48, "Si160–Ge15": 2.46, "Si160–Si161": 4.21, "Ge15–H159": 3.38}, "stiff_vibrations_per_cm": [2045, 2154, 2175, 2231, 2235, 2238, 2240], "bonded_neighbours_Å": {"Ge15": "Ge27 2.45, Ge16 2.50, Ge31 2.53, Si160 2.46", "H159": "Si161 1.48", "Si160": "H166 1.49, H165 1.49, Ge11 2.45, Ge15 2.46", "Si161": "H162 1.48, H163 1.48, H164 1.48, H159 1.48"}, "loewdin_charges_e": {"Ge15": -0.05, "H159": -0.1, "Si160": 0.37, "Si161": 0.53, "mean of all atoms": 0.03}, "gap_eV": {"r²SCAN+rVV10": 1.59, "HSE06-D3(BJ)": 1.97}, "dipole_e_Å": 0.22}, {"state": "the surface after the step", "is": "a minimum", "lengths_Å": {"Si160–Ge15": 2.45}, "stiff_vibrations_per_cm": [2045, 2151, 2173], "bonded_neighbours_Å": {"Ge15": "Ge27 2.45, Ge16 2.50, Ge31 2.53, Si160 2.45", "Si160": "H166 1.49, H165 1.49, Ge15 2.45, Ge11 2.45"}, "loewdin_charges_e": {"Ge15": -0.04, "Si160": 0.38, "mean of all atoms": 0.03}, "gap_eV": {"r²SCAN+rVV10": 1.58, "HSE06-D3(BJ)": 1.97}, "band_edges_from_the_vacuum_eV": {"r²SCAN+rVV10": {"highest_filled": -5.1, "lowest_empty": -3.52}, "HSE06-D3(BJ)": {"highest_filled": -5.27, "lowest_empty": -3.3}}, "dipole_e_Å": 0.21}, {"state": "the leaving gas", "is": "a molecule of SiH₄", "lengths_Å": {"Si161–H159": 1.48}, "stiff_vibrations_per_cm": [2237, 2242, 2243, 2244], "bonded_neighbours_Å": {"H159": "Si161 1.48", "Si161": "H162 1.48, H163 1.48, H159 1.48, H164 1.48"}, "loewdin_charges_e": {"H159": -0.08, "Si161": 0.56, "mean of all atoms": 0.05}, "homo_lumo_gap_eV": {"r²SCAN+rVV10": 8.81, "HSE06-D3(BJ)": 9.02}}]}, "structures": {"about": "Positions in Å of the reacting groups and the atoms that hold them, with the vacuum along +z. The slab is periodic in its plane, so two bonded atoms may be printed a cell apart. The minima and saddles are r²SCAN+rVV10's.", "the path's start": "Ge11 8.74 8.00 15.35; Ge15 8.75 12.01 15.33; Ge16 11.24 12.00 15.34; Ge27 8.12 10.00 14.08; Ge31 8.12 14.01 14.06; H159 8.21 12.02 16.76; Si160 7.96 7.79 17.59; Si161 8.42 9.65 18.94; H162 8.46 9.24 20.37; H163 9.74 10.24 18.58; H164 7.37 10.68 18.77; H165 6.50 7.52 17.59; H166 8.64 6.60 18.16", "the saddle": "Ge11 8.70 8.01 15.56; Ge15 8.83 11.93 15.07; Ge16 11.32 11.99 15.30; Ge27 8.10 9.84 14.03; Ge31 8.10 14.04 14.05; H159 8.19 12.29 16.80; Si160 7.89 9.05 17.54; Si161 8.53 12.33 18.31; H162 7.34 11.82 19.01; H163 9.79 11.63 18.56; H164 8.70 13.79 18.56; H165 6.45 9.10 17.05; H166 7.79 7.89 18.50", "the path's end": "Ge11 8.74 8.23 15.35; Ge15 8.74 11.75 15.35; Ge16 11.24 11.93 15.32; Ge27 8.20 9.99 13.74; Ge31 8.08 13.92 14.22; H159 9.86 13.97 17.64; Si160 7.99 9.98 16.89; Si161 8.85 13.69 18.68; H162 7.52 13.55 18.04; H163 9.20 12.44 19.38; H164 8.81 14.82 19.65; H165 6.50 9.99 16.82; H166 8.38 9.97 18.32"}, "notes_on_the_results": {"doubts": ["Another proposed path, which might be lower, came to nothing in DFT. It reacted in another way first."]}, "run_times": ["relaxations with the learned potential PET-MAD and D3(BJ) (166 atoms): 35 s on 8 vCPUs (Intel Xeon).", "search for the step's paths with the learned potential PET-MAD and D3(BJ) (166 atoms): 4,893 s on 16 vCPUs (AMD EPYC).", "r²SCAN+rVV10 relaxation in our DFT code, with the learned potential PET-MAD choosing the steps, 2 runs (161 to 166 atoms): 184 to 300 s each on 16 vCPUs (AMD EPYC, Intel Xeon).", "r²SCAN+rVV10 single point in our DFT code, with a search for lower electronic states, 5 runs (161 to 166 atoms): 286 to 375 s each on 16 vCPUs (AMD EPYC, Intel Xeon).", "r²SCAN+rVV10 search for saddles and their ends in our DFT code, with the learned potential PET-MAD choosing the steps (166 atoms): 14,432 s on 16 vCPUs (AMD EPYC).", "r²SCAN+rVV10 relaxation of a molecule in our DFT code, with the learned potential PET-MAD choosing the steps (5 atoms): 40 s on 8 vCPUs (Intel Xeon).", "r²SCAN+rVV10 single point of a molecule in our DFT code, with a search for lower electronic states (5 atoms): 27 s on 8 vCPUs (AMD EPYC).", "rev-vdW-DF2 single point of a molecule in our DFT code, with a search for lower electronic states (5 atoms): 29 s on 8 vCPUs (Intel Xeon).", "RPBE single point of a molecule in our DFT code, with a search for lower electronic states (5 atoms): 20 s on 8 vCPUs (Intel Xeon).", "HSE06-D3(BJ) single point of a molecule in our DFT code, with a search for lower electronic states (5 atoms): 22 s on 8 vCPUs (AMD EPYC).", "rev-vdW-DF2 single point in our DFT code, with a search for lower electronic states (166 atoms): 381 s on 16 vCPUs (Intel Xeon).", "RPBE single point in our DFT code, with a search for lower electronic states (166 atoms): 327 s on 16 vCPUs (AMD EPYC).", "HSE06-D3(BJ) single point in our DFT code, with a search for lower electronic states (166 atoms): 50 s on one H100.", "rev-vdW-DF2 single points on 3 structures in our DFT code, with a search for lower electronic states (166 atoms): 619 s on 16 vCPUs (AMD EPYC).", "RPBE single points on 3 structures in our DFT code, with a search for lower electronic states (166 atoms): 677 s on 16 vCPUs (AMD EPYC).", "HSE06-D3(BJ) single points on 3 structures in our DFT code, with a search for lower electronic states (166 atoms): 123 s on one H100.", "r²SCAN+rVV10 force constants by finite differences in our DFT code, 4 runs (161 to 166 atoms): 2,853 to 4,149 s each on 16 vCPUs (AMD EPYC, Intel Xeon).", "r²SCAN+rVV10 force constants by finite differences in our DFT code (5 atoms): 193 s on 8 vCPUs (Intel Xeon).", "single points of a molecule or a capped cluster in HSE06-D3(BJ), ωB97M-V, r²SCAN+rVV10, in a triple-zeta basis, in our DFT code, 5 runs (5 to 23 atoms): 6 to 46 s each on 8 vCPUs (AMD EPYC).", "CCSD(T) of a molecule or a capped cluster in a triple-zeta basis, with MP2 in a quadruple-zeta one, in our DFT code, 4 runs (18 to 23 atoms): 46 to 216 s each on 32 vCPUs (AMD EPYC, Intel Xeon).", "CCSD(T) of a molecule or a capped cluster in a triple-zeta basis, with MP2 in a quadruple-zeta one, in our DFT code (5 atoms): 7 s on 8 vCPUs (AMD EPYC)."]}